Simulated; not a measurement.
{"formula": "Bi3Te", "space_group": "Pmmn", "property": "optical response and colour of a metal", "method": {"name": "r²SCAN+rVV10", "program": "dft", "known_error": "In our tests on 21 metals, its reflectance near 633 nm missed the measured one by 4 percentage points in the median, but by 19 to 28 in copper, TiN and AuAl₂, and in an earlier test by 38 in VN."}, "notes": ["The spectrum is that of independent particles, without local fields or spin–orbit coupling. The free electrons' damping isn't calculated, but taken as 0.1 eV. The transitions between bands are smeared by 0.1 eV, and their lifetimes, which would smooth peaks and dips, are left out.", "A reflectance is a flat surface's at normal incidence, and the colour is that of its mirror reflection in daylight. They and ε are means over polarisations. The film is free-standing and has that mean ε, and the sunlight is AM1.5G. The sphere is far smaller than the wavelength, and a value for a range is a mean over photon energy.", "The lowest plasmon is taken as the first energy at which ε₁ rises through zero with an ε₂ under 2, or under 5 if that zero is sharp. The strongest peak of energy loss can lie far higher."], "caution": "The crystal's structure or ground state is in some doubt; see the notes after the results.", "values": {"unscreened_plasma_energy_of_free_electrons_eV": 9.33, "least_unscreened_plasma_energy_over_polarisations_eV": 8.78, "polarisation_of_plasmon_and_onset": "none, as they are those of the mean ε", "lowest_plasmon_eV": 5.37, "interband_onset_eV": null, "reflectance_percent": {"450 nm": 92, "550 nm": 92, "633 nm": 92, "650 nm": 92}, "permittivity_at_633_nm": {"ε1": -33, "ε2": 8.0}, "interband_ε2": {"0.5 eV": 35, "0.75 eV": 41, "1 eV": 33, "1.25 eV": 25, "1.5 eV": 16, "2 eV": 6.4, "3 eV": 1.9, "5 eV": 0.59}, "plasmonic_quality_−ε1/ε2_at_633_nm": 4.1, "colour_CIELAB": {"L*": 97, "a*": 0, "b*": 0, "C*": 0}, "sunlight_absorbed_by_an_opaque_piece_percent": 8, "daylight_through_a_10_nm_film_percent": 24, "width_of_hyperbolic_range_eV": 0.0, "absorption_of_a_small_sphere_in_water_um2_per_um3": {"400 to 700 nm": 4.2, "700 to 1350 nm": 0.84}, "mean_interband_ε2_from_800_to_2500_nm": 29}, "structure": {"origin_choice": 2, "cell": {"a": 4.575, "b": 6.436, "c": 9.111}, "sites": [["Bi", "2a", 0.25, 0.25, 0.124], ["Bi", "2a", 0.25, 0.25, 0.6281], ["Bi", "2b", 0.25, 0.75, 0.125], ["Te", "2b", 0.25, 0.75, 0.6248]], "relaxed_in": "r²SCAN+rVV10", "starting_structure": "a calculated one from the Alexandria database"}, "ground_state": {"method": "r²SCAN+rVV10", "program": "dft", "energy_above_hull_meV_per_atom": 104, "magnetic_order": "none"}, "notes_on_the_results": {"notes": ["The free electrons' plasma energy is 9.33 eV (9.6 along a, 8.8 along b and 9.5 along c). With the transitions between bands, the lowest plasmon lies at 5.37 eV, where the mean ε₁ rises through zero and ε₂, with the free electrons' part, is 0.82. By axis, the lowest plasmons are: 5.36 eV along a, 5.40 eV along b and 5.34 eV along c.", "Up to 8 eV, the mean ε₂ of the transitions between bands has a local peak of 7.0 at 6.7 eV. It is already over 1 at 0.3 eV, the lowest energy that is looked at, so no onset is given. But it falls under 1 higher up. Counting only energies below 5 eV, it stays there longest from 3.77 eV, and that stretch ends at 5.53 eV. A clear window, in which it stays under 1 just above the plasmon, is looked for only where the plasmon lies under 5 eV.", "Between 0.5 and 5 eV, a small sphere of it in water absorbs with its most prominent peak at 4.45 eV, where its cross-section for each volume is 663 μm² per μm³ and ε is −3.5 + 0.66i for the polarisation that absorbs most. The sphere's plasmon needs ε₁ near −3.5 and a small ε₂.", "The remaining notes are on the crystal's structure and ground state.", "Spin–orbit coupling takes the ground state's density of states at the Fermi level from 0.67 to 0.48 per eV per atom. So large a change may come from a sharp peak, and is then unreliable."]}, "run_times": {"this_property": ["r²SCAN+rVV10 single point with independent-particle optics (8 atoms, 210 k-points, 105-point k-mesh for the optics, 136 bands, k·p interpolation between the k-points): 3.3 min on 4 vCPUs (AMD EPYC)."]}}